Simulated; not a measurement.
{"formula": "Nb4NiC2", "space_group": "Cmcm", "property": "Bader charges", "method": {"name": "r²SCAN, with Bader's analysis of the density", "program": "our DFT code", "known_error": "In our tests on over 100 crystals, our DFT code's and VASP's mean charges of an element differed by 0.01 e in the median, and by about 0.3 e at most, in perchlorates, where our DFT code's match a calculation with all the electrons."}, "notes": ["Sites are numbered by element in the order of the structure's list, and are given only where an element's atoms differ by 0.05 e or more.", "A Bader charge is not an oxidation state: in a salt it's usually smaller, and in an alloy it also counts how the atoms share the space.", "Our own script averages the atoms' charges, and gives any maximum of the density on a bond between two like atoms of a non-metal or metalloid to those atoms.", "Electrons between the atoms, as in an electride, count as an atom's unless the density has a maximum there."], "values": {"mean_charges_e": {"Nb": 1.3, "Ni": -1.37, "C": -1.92}, "charges_of_unlike_sites_e": {"Nb1": 1.46, "Nb2": 1.11, "Nb3": 1.33}, "mean_basin_volumes_Å3": {"Nb": 13.5, "Ni": 16.9, "C": 11.6}}, "structure": {"cell": {"a": 3.214, "b": 10.491, "c": 11.159}, "sites": [["Nb", "4a", 0, 0, 0], ["Nb", "4c", 0, 0.4285, 0.25], ["Nb", "8f", 0, 0.2659, 0.609], ["Ni", "4c", 0, 0.1104, 0.25], ["C", "8f", 0, 0.3648, 0.0633]], "relaxed_in": "r²SCAN", "starting_structure": "a calculated one from the Alexandria database"}, "ground_state": {"method": "r²SCAN", "program": "our DFT code", "energy_above_hull_meV_per_atom": 21, "magnetic_order": "none"}, "run_times": {"this_property": ["Our DFT code, r²SCAN single point with Bader charges (14 atoms, 450 k-points): 20 s on 16 vCPUs (AMD EPYC)."]}}